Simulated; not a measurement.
{"formula": "TaMn2Co3", "space_group": "Cmmm", "property": "Bader charges", "method": {"name": "r²SCAN, with Bader's analysis of the density", "program": "our DFT code", "known_error": "In our tests on over 100 crystals, our DFT code's and VASP's mean charges of an element differed by 0.01 e in the median, and by about 0.3 e at most, in perchlorates, where our DFT code's match a calculation with all the electrons."}, "notes": ["Sites are numbered by element in the order of the structure's list, and are given only where an element's atoms differ by 0.05 e or more.", "A Bader charge is not an oxidation state: in a salt it's usually smaller, and in an alloy it also counts how the atoms share the space.", "Our own script averages the atoms' charges, and gives any maximum of the density on a bond between two like atoms of a non-metal or metalloid to those atoms.", "Electrons between the atoms, as in an electride, count as an atom's unless the density has a maximum there.", "The values leave out spin–orbit coupling.", "The remaining notes are on the crystal's structure and ground state.", "r²SCAN puts the magnetic metals Cr, Fe and Co too low in energy beside many of their compounds, so one that has been made can seem unstable, most of all where that element is among its competing phases.", "r²SCAN can give a metal moments that are too large, or that the real one lacks, and can choose the wrong order.", "r²SCAN's large moments on Mn made several metals' volumes over 5% too large in our tests."], "values": {"mean_charges_e": {"Ta": 1.09, "Mn": 0.46, "Co": -0.67}, "charges_of_unlike_sites_e": {"Mn1": 0.44, "Mn2": 0.51, "Mn3": 0.45}, "mean_basin_volumes_Å3": {"Ta": 13.4, "Mn": 11.3, "Co": 13.5}}, "structure": {"cell": {"a": 4.175, "b": 12.51, "c": 5.847}, "sites": [["Ta", "4i", 0, 0.3388, 0], ["Mn", "2a", 0, 0, 0], ["Mn", "2d", 0, 0, 0.5], ["Mn", "4j", 0, 0.3323, 0.5], ["Co", "4l", 0, 0.5, 0.2562], ["Co", "8n", 0, 0.1672, 0.2517]], "relaxed_in": "r²SCAN", "starting_structure": "a calculated one from the Alexandria database"}, "ground_state": {"method": "r²SCAN", "program": "our DFT code", "energy_above_hull_meV_per_atom": 8, "magnetic_order": "ferromagnetic"}, "run_times": {"this_property": ["Our DFT code, r²SCAN single point with Bader charges (12 atoms, 576 k-points, spin-polarised): 81 s on 16 vCPUs (Intel Xeon)."]}}